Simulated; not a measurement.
{"formula": "YAlO3", "space_group": "Pnma", "property": "the electronic and static permittivities, Born charges and optical vibrations at Γ", "method": {"name": "the dielectric response, starting from the crystal as relaxed in PBE+D3", "program": "our DFT code", "run_in": "PBE+D3", "as_run": ["Our DFT code calculated the response to a field and the vibrations at Γ by perturbation theory in PBE+D3, for the relaxed crystal."], "by_quantity": ["birefringence: PBE+D3, of the electrons alone, at long wavelengths; in size", "refractive index: PBE+D3, of the electrons alone, at long wavelengths"], "in_general": "Perturbation theory gives the electronic permittivity and, except in most magnets, the Born charges. Where it can't take the ground state's functional, another stands in. Harmonic vibrations give the ions' part. Against measurements, r²SCAN's electronic permittivity was typically 5% off (HSE06's 2%), at worst 31% high or 66% low, and the top frequency 3%. Across 120 crystals, r²SCAN's static permittivity was typically 4% off below 20, and 21% above. Our DFT code gives the electrons' response and force constants. A repeat uses VASP. Our own scripts take slopes where runs give only forces or Berry phases, impose symmetry and sum rules, find the modes, and apply Gonze and Lee's formulas."}, "notes": ["Our DFT code calculated the response to a field and the vibrations at Γ by perturbation theory in PBE+D3, for the relaxed crystal."], "values": {"electronic_permittivity": 4.12, "static_permittivity": 17.3, "refractive_index": 2.029, "birefringence": 0.036, "lowest_optical_vibration_at_Γ_in_cm⁻¹": 128, "highest_vibration_at_Γ_without_the_longitudinal_shift_in_cm⁻¹": 716, "highest_vibration_at_Γ_with_the_longitudinal_shift_in_cm⁻¹": 743}, "structure": {"cell": {"a": 5.342, "b": 7.391, "c": 5.181}, "sites": [["Y", "4c", 0.0546, 0.25, 0.4871], ["Al", "4a", 0, 0, 0], ["O", "4c", 0.4772, 0.25, 0.5868], ["O", "8d", 0.2054, 0.5456, 0.7049]], "relaxed_in": "PBE+D3", "starting_structure": "a calculated one from the Materials Project"}, "notes_on_the_results": {"notes": ["Electronic permittivity ε∞, with the ions held: 4.12 along a, 4.04 along b and 4.19 along c, with a mean of 4.12. Well below the gap and above the vibrations, the mean gives a refractive index of 2.029, and the birefringence is 0.036.", "Born charges in e, as means over directions: Y +3.88, Al +2.97, O1 −2.29 (principal values −2.57, −2.34 and −1.96), O2 −2.28.", "Static permittivity, with the ions free and the cell held: 16.6 along a, 17.1 along b and 18.2 along c, with a mean of 17.3. Of the 13.2 that the ions add to the mean, 2.81 comes from the vibration at 230 cm⁻¹ (kinetic energy 45% O, 41% Y and 13% Al), 2.73 from that at 220 cm⁻¹ (54% O, 36% Y and 10% Al) and 2.16 from that at 250 cm⁻¹ (46% Y, 38% O and 16% Al). The lowest vibration that adds 0.1 or more is at 160 cm⁻¹ (83% Y and 12% Al), and adds 0.20. The polar vibrations' mean frequency, weighted by what each adds and taken over inverse squares, is 267 cm⁻¹.", "Optical vibrations at Γ, without the longitudinal shift, run from 128 to 716 cm⁻¹, and number 57. The lowest one's kinetic energy is 88% Y, and the highest one's 100% O. With the field that a long polar wave brings, the highest frequency in any direction is 743 cm⁻¹, and that vibration's kinetic energy is 63% O and 33% Al."]}, "run_times": {"this_calculation": ["Our DFT code, PBE+D3 DFPT Γ-point phonons, permittivity and Born charges with their ground state (20 atoms, 54 k-points, 96-point k-mesh for the field's response in a reduced basis): 72 s on 16 vCPUs (Intel Xeon)."]}}